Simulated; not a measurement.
{"formula": "C2H18CdN2O12S2", "space_group": "P-1", "property": "effective masses", "method": {"name": "r²SCAN+rVV10 without spin–orbit coupling or phonons, as the bare bands' conductivity masses, averaged over each edge's carriers at 300 K", "program": "The DFT code and BoltzTraP2 26.3.1"}, "notes": ["A carrier's mass is the harmonic mean over directions.", "The distance to the next band is the least at one k-point, among the states within 0.1 eV of the edge.", "Coordinates of k are in the reciprocal axes of the conventional cell.", "The remaining notes are on the crystal's structure and ground state.", "In a crystal of molecules, the gap in r²SCAN+rVV10 was typically 35 to 45% narrower than by G₀W₀ in our tests."], "caution": "Some of these results are doubtful; see the notes after them.", "structure": {"cell": {"a": 6.873, "b": 7.154, "c": 7.33, "alpha": 74.32, "beta": 70.49, "gamma": 78.03}, "sites": [["N", "2i", 0.324, 0.4969, 0.7583], ["H", "2i", 0.0368, 0.7385, 0.3682], ["H", "2i", 0.1558, 0.6089, 0.2122], ["H", "2i", 0.2018, 0.595, 0.7219], ["H", "2i", 0.2593, 0.9582, 0.6116], ["H", "2i", 0.2649, 0.3835, 0.8746], ["H", "2i", 0.3636, 0.339, 0.5438], ["H", "2i", 0.4172, 0.941, 0.7275], ["H", "2i", 0.4101, 0.5675, 0.8033], ["H", "2i", 0.4169, 0.6878, 0.3715], ["Cd", "1a", 0, 0, 0], ["C", "2i", 0.458, 0.4169, 0.5847], ["S", "2i", 0.2069, 0.2203, 0.2513], ["O", "2i", 0.0035, 0.7418, 0.6119], ["O", "2i", 0.0543, 0.7258, 0.2332], ["O", "2i", 0.1871, 0.189, 0.0649], ["O", "2i", 0.2752, 0.9169, 0.7452], ["O", "2i", 0.3204, 0.3923, 0.1949], ["O", "2i", 0.3241, 0.0449, 0.3449]], "relaxed_in": "r²SCAN+rVV10", "starting_structure": "a measured one from the Crystallography Open Database"}, "values": {"electron_mass_mₑ": 0.84, "electron_masses_by_direction_mₑ": {"at 6° from [101]": 0.68, "at 18° from the normal to the ac plane": 0.82, "at 17° from [10−1]": 1.1}, "electron_density_of_states_mass_mₑ": 0.84, "effective_density_of_conduction_states_at_300_K_per_cm3": 1.9e+19, "conduction_bottom_at": "Γ", "distance_to_the_next_conduction_band_eV": 2.19, "hole_mass_mₑ": 8.0, "hole_masses_by_direction_mₑ": {"at 6° from [110]": 4.8, "normal to the ab plane": 7.9, "at 4° from [1−10]": 27}, "hole_density_of_states_mass_mₑ": 9.1, "effective_density_of_valence_states_at_300_K_per_cm3": 6.9e+20, "valence_top_at": "zone-boundary point k = (0.5, 0, 0.5)", "distance_to_the_next_valence_band_eV": 0.0}, "ground_state": {"method": "r²SCAN+rVV10", "program": "dft", "energy_above_hull_meV_per_atom": 53, "magnetic_order": "none"}, "notes_on_the_results": {"on_the_method": {"known_error": "We have no test on crystals of molecules or on bands as narrow as its holes', whose masses depend strongly on the functional, and whose real carriers often hop as small polarons."}}, "run_times": {"this_property": ["r²SCAN+rVV10 single point with band energies, 5 runs (37 atoms, 36 k-points): from 13 s (bands at 88 k-points) to 31 s (bands at 320 k-points) on 16 vCPUs (AMD EPYC), summing to 1.7 min.", "BoltzTraP2, band interpolation and Boltzmann transport (37 atoms, 7 bands, 616 irreducible k-points): 7 s on 4 vCPUs (Intel Xeon).", "Together these used 28 vCPU-minutes."]}}